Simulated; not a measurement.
{"formula": "Tl3TcBr7", "space_group": "Cm", "property": "refractive index and optical absorption", "method": {"name": "r²SCAN+rVV10 by independent particles, moved to HSE06's gap, without excitons, local fields, phonons or spin–orbit coupling", "program": "dft", "known_error": "We have no test on magnets, and in our tests on 54 other crystals with direct gaps over 1.2 eV, it missed the refractive index measured below the gap by 3% on average."}, "notes": ["In a magnet one shift for all transitions is crude, and those within an ion's own shell, which colour many such crystals, are missing. With Tl, spin–orbit coupling could lower the edge by anything from almost nothing to about 1.2 eV, and no value from this spectrum is corrected for that. If p, d or f levels of Tl form a band edge, spin–orbit coupling mixes them, which can brighten a weak or forbidden transition, though not one that parity forbids.", "Spin–orbit coupling, which is left out, may change the gap and this spectrum.", "The onsets share the error of HSE06's gap. In our one test on a magnet of a 4d or 5d metal HSE06's gap was about 2 eV wider than the measured one, and in 44 magnetic insulators of 3d metals it missed by 0.7 eV on average.", "The remaining notes are on the crystal's structure and ground state.", "Without a U, the gap in r²SCAN+rVV10 of a compound with moments on an open d shell can be several times too narrow.", "r²SCAN+rVV10 can choose the wrong magnetic order, or give one to a crystal that really has none."], "caution": "The crystal's structure or ground state is in some doubt; see the notes after the results.", "structure": {"cell": {"a": 9.956, "b": 10.409, "c": 7.479, "beta": 112.04}, "sites": [["Tl", "2a", 0, 0, 0], ["Tl", "4b", 0.0235, 0.2541, 0.4269], ["Tc", "2a", 0.5169, 0, 0.9183], ["Br", "2a", 0.371, 0, 0.1312], ["Br", "2a", 0.6609, 0, 0.7037], ["Br", "2a", 0.9851, 0, 0.6052], ["Br", "4b", 0.1853, 0.3265, 0.117], ["Br", "4b", 0.3578, 0.1743, 0.7155]], "relaxed_in": "r²SCAN+rVV10", "starting_structure": "a calculated one from the Alexandria database"}, "values": {"refractive_index_at_long_wavelengths": 2.33, "electronic_permittivity": 5.43, "refractive_index_at_589_nm": 2.89, "refractive_index_at_589_nm_by_polarisation": {"nearly perpendicular to the bc plane": 2.59, "along b": 2.93, "at 6° from c": 3.12}, "birefringence_at_long_wavelengths": 0.085, "birefringence_at_589_nm": 0.538, "abbe_number": null, "onset_of_direct_absorption_at_1_per_μm_eV": 2.16, "onset_above_band_gap_eV": 0.09, "onset_of_direct_absorption_at_10_per_μm_eV": 2.23, "direct_absorption_at_589_nm_per_μm": 0, "efficiency_of_an_ideal_solar_cell_0.5_μm_thick_by_direct_absorption_percent": 18.6}, "ground_state": {"method": "r²SCAN+rVV10", "program": "dft", "energy_above_hull_meV_per_atom": 78, "magnetic_order": "antiferromagnetic"}, "notes_on_the_results": {"notes": ["Every transition is moved up by 0.68 eV, which makes the least direct gap 2.13 eV, as in HSE06. The band gap in HSE06 is 2.07 eV, and without phonons nothing is absorbed between the two.", "The transition across r²SCAN+rVV10's least direct gap is weak: its Kane energy 2|p|²/m is 0.02 eV, as a mean over polarisations. The first transition at that point whose mean Kane energy is 1 eV or more lies 2.60 eV higher. But absorption is strong just above that gap, so the transition across the least direct gap doesn't describe the edge.", "The polarisations' onsets lie close together: their spread, from where one reaches 1 per μm to where all do, is 0.07 eV.", "Up to 9 eV, the mean ε₂, smoothed by 0.1 eV, has peaks of 4.5 at 2.3 eV, 3.6 at 3.9 eV, 3.7 at 4.7 eV and 7.0 at 6.5 eV.", "The mean index doesn't rise from 656 nm to 486, where it is 2.63 and 2.20, so it has no Abbe number.", "Sunlight (AM1.5G) offers 13.0 mA/cm² above the band gap of 2.07 eV, of which a film 500 nm thick on a mirror, with no reflection at its front, absorbs 11.4 by direct transitions. With only the radiative loss of a perfect absorber with that gap, a film's efficiency would be 18.6%.", "The remaining notes are on the crystal's structure and ground state.", "The crystal's relaxation moved far from the starting structure."]}, "run_times": {"this_property": ["HSE06 single point with band energies (22 atoms, 12 k-points, bands at 5 k-points, spin-polarised): 90 s on 32 vCPUs (Intel Xeon).", "r²SCAN+rVV10 single point with independent-particle optics (22 atoms, 60 k-points, 30-point k-mesh for the optics, 237 bands, k·p interpolation between the k-points, spin-polarised): 1.7 min on 16 vCPUs (AMD EPYC).", "r²SCAN+rVV10 single point with independent-particle optics (22 atoms, 60 k-points, 1 k-point for the optics, 46 empty bands, spin-polarised): 3.7 min on 16 vCPUs (Intel Xeon).", "Together these used 2.2 vCPU-hours."]}}